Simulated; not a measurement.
{"formula": "C22H24N4O4Zn", "space_group": "P-1", "property": "orbital make-up of the electronic states", "method": {"name": "r²SCAN+rVV10, with Löwdin's projections of the states", "program": "our DFT code", "known_error": "In our tests on 61 crystals, our DFT code and VASP agreed within 0.05 eV on a centre and 1 point on a share nine times in ten, but another choice of orbitals often changes a share by 10 to 60% of itself, and typically moves a centre by 0.1 eV, or by 0.3 for an early metal's d and 0.7 for a metal's p."}, "notes": ["Our DFT code projects the states on free atoms' orbitals, made orthogonal by Löwdin's method, and our own script averages over energy, so counts and shares are approximate.", "A shell's centre is the mean energy of the middle 80% of its filled states, over all its element's atoms, and its marks are the means around their 10% and 90% points. Its count includes its share of the bonds, so a formally empty shell has one too.", "What a shell has below the lowest energy that is counted, as in the 2s bands of N, O and F, is left out, so its count can be short.", "In our tests against measurement (in arXiv:1505.05245 and arXiv:2007.11150), r²SCAN put the d states of Zn and Cd 1.6 to 3.2 eV too high.", "Energies are from the valence-band top, and states are counted down to −12 eV, or −17 for Zn 3d. A shell may have gaps between its marks, so its centre is a mean and needn't be a level. Weight in a distant band can pull a mark far out, and the centre too.", "The shares of the highest filled and the lowest empty state are means over any states that are degenerate with them. Those within 0.3 eV can differ, since a flatter band nearby can outweigh that state.", "The rest of the states lies in shells that aren't named, such as most elements' outer s, or in no orbital, as between the atoms. Most metals' empty p shells aren't projected on, so their neighbours' counts and shares take in part of that weight.", "The remaining notes are on the crystal's structure and ground state.", "The gap in r²SCAN+rVV10 is typically 20 to 30% too narrow, by our tests."], "structure": {"cell": {"a": 6.877, "b": 8.17, "c": 9.803, "alpha": 82.42, "beta": 73.13, "gamma": 75.07}, "sites": [["N", "2i", 0.0771, 0.0431, 0.4933], ["N", "2i", 0.2708, 0.8917, 0.8213], ["H", "2i", 0.0796, 0.6785, 0.4084], ["H", "2i", 0.0772, 0.4793, 0.3533], ["H", "2i", 0.0952, 0.7566, 0.7658], ["H", "2i", 0.162, 0.4688, 0.7777], ["H", "2i", 0.1966, 0.956, 0.2887], ["H", "2i", 0.2992, 0.5689, 0.2829], ["H", "2i", 0.3273, 0.3784, 0.0942], ["H", "2i", 0.3037, 0.2391, 0.5286], ["H", "2i", 0.35, 0.5, 0.9281], ["H", "2i", 0.3652, 0.6577, 0.5417], ["H", "2i", 0.471, 0.0169, 0.862], ["H", "2i", 0.5148, 0.2943, 0.9408], ["Zn", "1a", 0, 0, 0], ["C", "2i", 0.0409, 0.696, 0.2], ["C", "2i", 0.1145, 0.3577, 0.8369], ["C", "2i", 0.1287, 0.5972, 0.3184], ["C", "2i", 0.2018, 0.2901, 0.9511], ["C", "2i", 0.2113, 0.0284, 0.37], ["C", "2i", 0.2445, 0.7916, 0.734], ["C", "2i", 0.3566, 0.3727, 0.9793], ["C", "2i", 0.3956, 0.7379, 0.6093], ["C", "2i", 0.3915, 0.1019, 0.3382], ["C", "2i", 0.4216, 0.2061, 0.4293], ["C", "2i", 0.4506, 0.9405, 0.787], ["O", "2i", 0.1168, 0.8218, 0.1417], ["O", "2i", 0.164, 0.1614, 0.0329]], "relaxed_in": "r²SCAN+rVV10", "starting_structure": "a measured one from the Crystallography Open Database"}, "values": {"filled_shells": {"N 2p": {"electrons_per_atom": 3.4, "centre_eV": -4.4, "lower_mark_eV": -9.1, "upper_mark_eV": -0.8}, "H 1s": {"electrons_per_atom": 0.7, "centre_eV": -5.74, "lower_mark_eV": -9.3, "upper_mark_eV": -3.4}, "Zn 3d": {"electrons_per_atom": 10.0, "centre_eV": -4.18, "lower_mark_eV": -5.6, "upper_mark_eV": -2.5}, "C 2p": {"electrons_per_atom": 2.7, "centre_eV": -5.34, "lower_mark_eV": -9.3, "upper_mark_eV": -1.7}, "O 2p": {"electrons_per_atom": 4.7, "centre_eV": -3.65, "lower_mark_eV": -7.6, "upper_mark_eV": -0.3}}, "shares_within_0.3_eV_of_the_valence_band_top_percent": {"O 2p": 49, "C 2p": 37, "Zn 3d": 6, "N 2p": 4, "H 1s": 2, "the rest": 3}, "shares_within_0.3_eV_of_the_conduction_band_bottom_percent": {"C 2p": 81, "N 2p": 16, "the rest": 3}, "shares_of_the_highest_filled_state_percent": {"O 2p": 62, "C 2p": 20, "Zn 3d": 11, "N 2p": 3, "H 1s": 1, "the rest": 3}, "shares_of_the_lowest_empty_state_percent": {"C 2p": 83, "N 2p": 13, "the rest": 3}}, "ground_state": {"method": "r²SCAN+rVV10", "program": "our DFT code", "energy_above_hull_meV_per_atom": 207, "magnetic_order": "none"}, "notes_on_the_results": {"notes": ["The remaining notes are on the crystal's structure and ground state.", "Its volume ends 7% smaller than in the measured structure from which it began. The calculation leaves out thermal and zero-point expansion."]}, "run_times": {"this_property": ["Our DFT code, r²SCAN+rVV10 single point with density of states (55 atoms, 48 k-points, 378-point k-mesh for the density of states): 1.9 min on 16 vCPUs (AMD EPYC)."]}}